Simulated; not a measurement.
{"material": "amorphous C₄₃H₃₂B₂₅ at 2.374 g/cm³", "nominal_atomic_percent": {"B": 25.0, "C": 43.0, "H": 32.0}, "how_its_cells_were_made": "Learned potentials (NEPs) cooled 6 melts of about 130 atoms (starting temperature 3800 to 4000 K) at 140 to 560 K/ps, at the stated density. Of several coolings of each, the amorphous one of lowest energy was annealed by the learned potential PET-MAD. The amorphous ones were 6 from NEP89. VASP, in r²SCAN+rVV10 without spin, then relaxed each glass's atoms at 0 K. Springs hindered gas molecules from forming while it was hot. The density is an input. So fast a quench leaves far more dangling bonds than a real film has, and the composition may really crystallise or unmix.", "cell": "Number 3 of 6. One cell's values scatter about the glass's.", "atoms_in_the_cell": {"B": 32, "C": 56, "H": 42}, "structure": {"method": "A learned potential's quench, last relaxed in r²SCAN+rVV10 by our DFT code.", "cubic_cell_side_angstrom": 9.053, "positions_angstrom": {"B": [[3.65, 6.71, 3.99], [2.5, 5.09, 1.96], [0.7, 6.28, 4.85], [0.35, 2.07, 3.8], [7.53, 1.19, 3.97], [7.08, 1.45, 5.78], [1.57, 3.61, 7.69], [4.63, 8.07, 8.72], [7.66, 2.48, 1.9], [2.14, 4.89, 6.65], [4.05, 4.56, 0.23], [1.61, 1.34, 5.84], [0.46, 2.73, 1.0], [8.39, 1.62, 7.32], [6.28, 8.14, 3.48], [6.5, 2.9, 8.75], [7.28, 8.93, 6.27], [8.4, 5.58, 2.92], [8.98, 8.13, 2.98], [8.52, 8.38, 4.99], [2.01, 5.29, 8.51], [2.61, 0.94, 3.47], [0.43, 7.2, 8.77], [1.68, 3.23, 5.99], [1.87, 4.85, 3.98], [3.55, 2.55, 5.05], [3.04, 2.92, 2.31], [9.02, 3.45, 8.35], [8.99, 6.83, 7.15], [6.15, 5.42, 0.61], [7.33, 7.27, 1.43], [0.03, 4.35, 0.84]], "C": [[3.74, 4.15, 1.72], [4.9, 3.0, 5.77], [5.65, 6.01, 5.18], [6.2, 8.17, 1.86], [5.04, 2.3, 8.67], [4.86, 4.5, 2.56], [0.26, 8.77, 8.76], [8.34, 2.4, 6.01], [1.25, 1.24, 2.87], [7.76, 8.81, 3.75], [3.67, 8.43, 2.02], [6.52, 5.24, 6.09], [4.55, 4.04, 6.83], [0.59, 2.27, 5.3], [7.05, 6.68, 9.05], [8.13, 4.71, 8.5], [3.58, 4.95, 6.03], [6.62, 4.39, 8.55], [5.04, 0.03, 3.92], [3.0, 1.25, 6.09], [2.51, 7.71, 7.12], [0.71, 7.71, 4.36], [6.89, 5.41, 3.26], [3.63, 2.02, 3.49], [0.33, 5.01, 4.0], [8.01, 2.49, 3.35], [2.56, 6.02, 3.18], [5.07, 1.25, 7.55], [3.72, 0.77, 7.15], [4.11, 3.43, 8.19], [7.88, 2.21, 8.57], [0.74, 6.59, 1.09], [8.16, 6.17, 8.34], [6.49, 6.65, 4.16], [9.01, 0.46, 0.91], [5.73, 9.03, 7.99], [5.78, 4.87, 7.29], [8.29, 1.62, 0.8], [3.29, 8.66, 8.02], [0.91, 5.89, 6.33], [3.85, 8.29, 3.51], [1.57, 6.66, 7.63], [1.33, 5.23, 0.92], [4.98, 1.4, 3.21], [5.96, 5.13, 2.15], [2.74, 2.89, 8.38], [0.69, 0.11, 2.08], [4.3, 5.98, 5.19], [1.71, 2.25, 1.79], [8.65, 8.22, 6.55], [4.83, 7.86, 1.27], [5.81, 2.06, 6.47], [8.68, 6.82, 2.04], [6.04, 8.2, 6.75], [2.66, 4.03, 5.07], [8.86, 0.19, 7.45]], "H": [[1.82, 6.77, 2.94], [8.91, 4.32, 4.68], [1.34, 9.02, 8.69], [7.42, 6.78, 4.73], [4.61, 1.88, 0.54], [6.51, 0.13, 1.57], [2.71, 0.03, 8.85], [4.77, 4.24, 3.6], [6.59, 7.55, 8.66], [1.59, 8.21, 4.73], [2.68, 1.81, 8.26], [1.57, 7.26, 1.25], [7.37, 5.87, 6.32], [2.21, 1.55, 1.09], [6.77, 4.57, 3.92], [5.14, 1.29, 2.14], [4.69, 6.8, 1.49], [3.28, 5.52, 8.68], [6.61, 0.22, 8.59], [1.56, 8.68, 1.7], [2.84, 7.82, 1.69], [5.46, 3.5, 4.98], [6.67, 3.04, 1.51], [5.74, 2.12, 3.5], [0.28, 5.04, 6.65], [3.26, 7.24, 6.49], [2.58, 3.03, 0.36], [8.07, 3.43, 6.16], [2.89, 8.76, 4.07], [6.94, 4.39, 5.58], [3.46, 0.4, 1.7], [8.27, 4.43, 1.78], [5.17, 8.21, 6.12], [7.57, 3.28, 3.94], [4.99, 0.23, 4.98], [5.3, 5.8, 7.6], [4.82, 5.57, 0.27], [6.51, 1.37, 4.68], [4.66, 6.99, 8.21], [6.21, 7.18, 7.0], [1.92, 8.33, 6.45], [6.39, 2.78, 7.05]]}}, "density": {"method": "It's an input.", "g_per_cm3": 2.37}, "pressure": {"method": "The static pressure at that density, in r²SCAN+rVV10 by our DFT code.", "known_error": "It was within 1.5 GPa of VASP's in 19 films. It depends on the quench, and isn't a prediction of a deposited film's stress.", "caution": "Some of these results are doubtful; see the notes after them.", "gpa": 22.3, "notes_on_the_results": {"caution": ["At this density the quenched network is strongly compressed, so the values below aren't those of a film that is free of stress."]}}, "thermal_conductivity": {"method": "Calculated by the harmonic theory of Allen and Feldman, in r²SCAN+rVV10 without spin, by our plane-wave PAW DFT code. That relaxed the cell's atoms again at its volume, to 0.003 eV/Å, and found its force constants by perturbation theory, at 500 eV and the k-point (¼, ¼, ¼). They were interpolated to 4×4×4 wavevectors, with the long-ranged forces of the Born charges. A mode's diffusivity sums its couplings to the others by the heat flux, and we gave that sum's delta function a Gaussian's standard deviation of 2.5 meV, which is four spacings of the lower half of the modes. The modes have Bose–Einstein statistics, and the structure is frozen at every temperature. Anharmonicity, the long free paths of sound waves, any electrons' heat and a film's interfaces are left out.", "known_error": "It failed its check, and can read far too low. For 17 films of silicon nitride, silicon and carbon at room temperature, it gave a median 0.7 of the measured value, and 0.4 to 1.0 for eight in ten. It told them apart no better than one constant does. Hydrogenated silicon came out at a third of the measured value, and a bulk diamond-like carbon at under a tenth. Three carbon films read 0.8 to 1.5 at room temperature, and 0.4 to 0.9 at 100 K.", "cautions": ["Some of these results are doubtful; see the notes after them."], "at_300_k_w_per_m_k": 1.57, "along_x_y_and_z_at_300_k_w_per_m_k": [1.67, 1.4, 1.64], "by_temperature_w_per_m_k": {"100 K": 0.444, "150 K": 0.784, "200 K": 1.09, "250 K": 1.35, "300 K": 1.57, "400 K": 1.89, "500 K": 2.09, "600 K": 2.23}, "notes_on_the_results": {"cautions": ["In this cell, halving or doubling the Gaussian changes the value at 100 K by 24%."]}}, "dielectric_response": {"method": "Perturbation theory in r²SCAN+rVV10 by our DFT code, on a shifted 2×2×2 mesh, with the ions' part from the harmonic modes at Γ. One soft mode can dominate that part in a cell.", "known_error": "These weren't checked against measurements, and defect levels in a quenched cell's gap can inflate them. In 16 cells the electronic constant was a median 7% above that of a method in VASP, and the static one 11%.", "electronic_dielectric_constant": 8.98, "static_dielectric_constant": 13.1, "mean_born_charges_e": {"B": 1.33, "C": -0.72, "H": -0.05}}, "run_times": ["r²SCAN+rVV10 relaxation, perturbation theory with a field and Allen–Feldman sums in our DFT code (130 atoms): 503 s on 16 vCPUs (AMD EPYC)."]}